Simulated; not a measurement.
{"formula": "Sr2LaInO", "space_group": "P4/mmm", "property": "relaxed structure and formation energy", "method": {"name": "r²SCAN+rVV10", "program": "dft"}, "notes": ["A learned potential took the relaxation's first steps, and DFT finished it. No distortion of lower symmetry was looked for, except any that an order of spins or orbitals brings, so the crystal may be unstable against one.", "The hull is built from a list of measured and predicted phases of these elements, in the same method. Most of those were relaxed by a learned potential and then loosely by DFT, which in a few left the potential's cell as it was.", "Our list of phases has no other structure of this formula, so none was compared."], "caution": "Some of these results are doubtful; see the notes after them.", "values": {"formation_energy_eV_per_atom": -1.535, "energy_above_hull_meV_per_atom": 3, "cohesive_energy_eV_per_atom": 4.26, "band_gap_eV": 0.0, "states_at_fermi_level_per_eV_per_atom": 0.15, "unenhanced_sommerfeld_coefficient_mJ_per_K2_per_mol_of_atoms": 0.35, "density_g_per_cm3": 5.48, "volume_Å3_per_atom": 26.95, "magnetic_order": "none", "dimensions_of_bonding": 3, "is_polar": false, "nearest_neighbours_Å": {"Sr–O": 2.56, "La–O": 2.57, "La–In": 3.62}, "neighbours": {"Sr": "2 O at 2.56 Å (180° apart), 4 Sr at 3.62 Å, 4 La at 3.63 Å and 4 In at 3.63 Å", "La": "2 O at 2.57 Å (180° apart), 4 In at 3.62 Å and 8 Sr at 3.63 Å", "In": "4 La at 3.62 Å and 8 Sr at 3.63 Å [cuboctahedron]", "O": "4 Sr at 2.56 Å and 2 La at 2.57 Å [OSr₄La₂ octahedron]"}, "lowest_mixture_of_other_formulas": [{"formula": "Sr3InO", "space_group": "Pm-3m", "share_of_atoms": 0.667, "formation_energy_eV_per_atom": -1.494, "structure_is_from": "OQMD"}, {"formula": "La3InO", "space_group": "Pm-3m", "share_of_atoms": 0.333, "formation_energy_eV_per_atom": -1.626, "structure_is_by_analogy": true}], "energy_above_that_mixture_meV_per_atom": 3}, "structure": {"cell": {"a": 5.118, "c": 5.146}, "sites": [["Sr", "2e", 0, 0.5, 0.5], ["La", "1a", 0, 0, 0], ["In", "1c", 0.5, 0.5, 0], ["O", "1b", 0, 0, 0.5]], "relaxed_in": "r²SCAN+rVV10", "before_relaxation": {"source": "a calculated one from the Alexandria database", "space_group": "P4/mmm", "cell": {"a": 5.185, "c": 5.16}, "sites": [["Sr", "2e", 0, 0.5, 0.5], ["La", "1a", 0, 0, 0], ["In", "1c", 0.5, 0.5, 0], ["O", "1b", 0, 0, 0.5]]}}, "notes_on_the_results": {"notes": ["The states at the Fermi level are averaged over about 0.1 eV. Its bands overlap so little that this average may be what gives it most of them, so they and the Sommerfeld coefficient are only rough.", "The formation energy is relative to fcc Sr (ferromagnetic in r²SCAN+rVV10, unlike the real metal; the moments lower that metal by about 8 meV per Sr atom), double hcp La, fcc In and O₂ molecules.", "No moments survive from a start with parallel spins.", "It has no gap, as the valence and conduction bands overlap, by at least 0.08 eV.", "Its bands, in r²SCAN+rVV10, touch or overlap only slightly, and that functional can close a real gap."], "on_the_method": {"known_error": "On compounds with a large volume per atom in our tests, it missed measured formation enthalpies by 0.06 eV per atom and volumes by 1.7% on average. Its competing phases and elements may have used any of our builds. Put on one zero, their energies agreed within 0.13 meV per atom in nine of ten, but about one magnetic run in fifty ended in another state."}}, "run_times": {"relaxation_and_ground_state": ["The learned potential PET-MAD, first guess at the structure, which DFT may not use (5 atoms): 9 s on 4 vCPUs (Intel Xeon).", "r²SCAN+rVV10 single point, 4 runs (5 atoms): from 6 s (250 k-points, light settings) to 10 s (250 k-points, spin-polarised, light settings) on 4 vCPUs (AMD EPYC), summing to 34 s.", "r²SCAN+rVV10 relaxation (5 atoms, 250 k-points, 5 steps): 14 s on 4 vCPUs (AMD EPYC).", "r²SCAN+rVV10 single point with band energies, 3 runs (5 atoms, 320 k-points): from 10 s (bands at 26 k-points) to 13 s (bands at 168 k-points) on 4 vCPUs (AMD EPYC), summing to 33 s.", "r²SCAN+rVV10 single point with band energies (5 atoms, 320 k-points, bands at 487 k-points): 10 s on 16 vCPUs (AMD EPYC).", "Together these used 8.7 vCPU-minutes."]}}